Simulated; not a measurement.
{"formula": "SrTa4O11", "space_group": "P6_322", "property": "surface energy and band edges", "of": {"face": "(1 0 -1 2)", "termination": "O (out of 5 O), with O at 0.25 Å, O at 1.39 Å, Ta2O at 1.55 Å, 4 O (out of 5 O) at 2.01 Å and SrTa at 2.35 Å beneath it as cut"}, "method": {"name": "r²SCAN on a slab", "program": "dft"}, "notes": ["The cut isn't flat, but goes round some atoms.", "The cut breaks 13.6 Ta–O (1.98 to 2.50 Å) and 7.8 Sr–O (2.52 to 2.67 Å) bonds per nm², for the two new faces together.", "The slab is bare and stoichiometric. A learned potential (PET-OMat) chose its cut and starting positions, from which r²SCAN relaxed it, with its middle held.", "The values leave out spin–orbit coupling.", "The remaining notes are on the crystal's structure and ground state.", "In a wide-gap oxide of Ti, V, Nb, Ta, Mo or W, the gap in r²SCAN is typically 0 to 15% below the measured edge of absorption, by our tests.", "With spin–orbit coupling a gap in r²SCAN is usually too narrow, so it needn't be nearer the real one than the gap without."], "caution": "Some of these results are doubtful; see the notes after them.", "values": {"surface_energy_J_per_m2": null, "ionisation_energy_eV": null, "electron_affinity_eV": null}, "structure": {"cell": {"a": 6.263, "c": 12.356}, "sites": [["Sr", "2c", "1/3", "2/3", 0.25], ["Ta", "2d", "1/3", "2/3", 0.75], ["Ta", "6g", 0.6433, 0, 0], ["O", "4f", "1/3", "2/3", 0.0342], ["O", "6g", 0.2448, 0, 0], ["O", "12i", 0.0624, 0.4343, 0.6542]], "relaxed_in": "r²SCAN", "starting_structure": "a measured one from the Crystallography Open Database", "slab": {"atoms": 160, "thickness_A": 20.4, "surface_cell": {"a": 6.26, "b": 16.44, "gamma": 90.0}}}, "ground_state": {"method": "r²SCAN", "program": "dft", "energy_above_hull_meV_per_atom": 0, "magnetic_order": "none"}, "notes_on_the_results": {"notes": ["More than 3.5 Å below the face, neighbouring atoms move 0.5 Å against each other as the slab relaxes, so it may no longer be a piece of this crystal. So its figures are unreliable, and none is given as a value."], "on_the_method": {"known_error": "None applies, since it gives no value."}}, "run_times": {"this_property": ["The learned potential PET-OMat, first guess at the structure, which DFT may not use (32 atoms): 7 s on 4 vCPUs (AMD EPYC).", "The learned potential PET-OMat, screening and relaxations of candidate slabs, 5 runs: from 3.7 min (at most 128 atoms, 1 face) to 11 min (at most 200 atoms, 4 faces) on 16 vCPUs, summing to 33 min.", "r²SCAN relaxation in a fixed cell, 8 runs (cell with vacuum): from 3.4 min (64 atoms, 6 k-points, 5 steps) to 59 min (192 atoms, 4 k-points, 9 steps) on 16 vCPUs (AMD EPYC), summing to 2.8 h.", "r²SCAN single point, 13 runs: from 25 s (96 atoms, 2 k-points, cell with vacuum) to 20 min (160 atoms, 8 k-points, cell with vacuum) on 16 vCPUs, summing to 81 min.", "r²SCAN single point, 5 runs: from 30 s (32 atoms, 40 k-points) to 40 s (32 atoms, 48 k-points) on 4 vCPUs (AMD EPYC), summing to 2.9 min.", "r²SCAN single point, 2 runs (160 atoms, 36 k-points, cell with vacuum): 37 to 38 min each on 32 vCPUs (AMD EPYC).", "r²SCAN single point with band energies, 4 runs (cell with vacuum): from 7.1 min (96 atoms, 8 k-points, bands at 14 k-points) to 37 min (192 atoms, 4 k-points, bands at 12 k-points) on 16 vCPUs (AMD EPYC), summing to 93 min.", "r²SCAN single point with band energies, 2 runs (32 atoms, bands at 1 k-point): 11 s (18 k-points) and 12 s (32 k-points) on 4 vCPUs (AMD EPYC).", "HSE06 single point with band energies (32 atoms, 18 k-points, bands at 4 k-points): 3.6 min on 16 vCPUs (Intel Xeon).", "HSE06 single point (64 atoms, 2 k-points, cell with vacuum): 8.1 min on 16 vCPUs (AMD EPYC).", "HSE06 single point, 2 runs (2 k-points, cell with vacuum): 14 min (96 atoms) and 42 min (128 atoms) on 32 vCPUs (AMD EPYC).", "Together these used 173 vCPU-hours.", "These runs were for 6 cuts of its faces together."]}}